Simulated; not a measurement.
{"property": "core-level binding energies and their shifts (XPS)", "surface": "amorphous HfO₂ with 6.7 F per nm²", "species": "XeF2 (xenon difluoride), adsorbed whole. 1 of its F is bonded to 1 Hf of the surface.", "structure_from": "r²SCAN+rVV10 in our DFT code relaxed it, after a search with a learned potential. It's the lowest structure found in which the adsorbate stays whole, but the search also met a lower product of a reaction. In that functional it lies at -1.12 eV from the clean slab and the free adsorbate.", "series": ["Core levels after adsorption of fluorinating gases on amorphous HfO₂ with 6.7 F per nm², changing the gas"], "slab": "The slab was cut from a glass that the learned potential PET-MAD-S 1.6 quenched from the melt, and that r²SCAN+rVV10 relaxed to zero stress. Its lower part is held, and carries three split water molecules. That potential placed the water, and annealed the slab, and r²SCAN+rVV10 then chose among several forms. The top's F atoms took the places of the hydroxyls from four split water molecules. Here its cell has 55 O, 28 Hf, 10 F, 6 H and Xe in all, on 1.19 nm², which makes 0.84 of the added species per nm². This is one patch of 1.2 nm² of one glass, whose sites differ from each other and from other patches'. The clean face is metastable, as a rearranged form of a slab of 97 atoms lies about 0.3 eV lower in r²SCAN+rVV10.", "definition": "A binding energy is the energy that takes one electron out of that atom's core shell, with the other electrons relaxed and the nuclei held, as in the main line of an X-ray photoelectron spectrum (XPS). It counts from the clean face's vacuum level, with the substrate's own lines held where they are on the clean face, as spectra are aligned in practice. A measured spectrum counts from the sample's Fermi level, and so lies several eV lower, so it's the distances between the lines here, the substrate's included, that compare with one. A shift is this line less the other, so that a positive one is a higher binding energy. Its initial-state part is the change in the depth of the shell's Kohn–Sham level without a hole, and its final-state part is the rest, which is negative where the hole is better screened. Satellites, multiplets and vibrations are left out.", "method": "Plane-wave PAW DFT in VASP 6.6.1, in r²SCAN, HSE06 and PBEsol, all on that one structure, with a cutoff of 450 eV, real-space projectors, Gaussian smearing of 0.05 eV, the Γ point, and the Coulomb kernel cut off across the vacuum. The PAW files are O, Hf_sv_GW, F, H and Xe_GW. Each energy is the difference of two self-consistent total energies, with and without the hole (ΔSCF). The hole is spherical and has no spin, and the rest of the core is frozen. The runs have no spin. The electron leaves the slab. Our own classical correction turns the thin slab, with a hole in every cell, into a thick solid with one hole. It treats the hole as a charge in a layered dielectric (after Komsa and Pasquarello, Phys. Rev. Lett. 110, 095505, 2013), whose permittivity is the slab's own answer to a field in r²SCAN. With a hole the bands' fillings are held, with few or no empty bands, so VASP's warnings of too few bands and of their order are expected. The energy is minimised until a step gains under 3 meV, or for at most 16 steps (twice, if those still gain over 30), in PBEsol from the ground state's orbitals, and then in each other functional from the last one's. That aims at the state which grows out of the ground state, though where the hole pulls an empty level down, electrons can drift into it. Charges are Bader's, from critic2, and count the hole's own. They're only a rough guide to a shift, since a hole makes its atom's basin swell, and the border between two atoms of one element moves easily. So a species' gain of Bader electrons overstates what the hole draws from the slab, most of all where its atom is bonded to the surface. A bond here is a distance within about 0.4 Å of the sum of two covalent radii.", "scale": "The calculation gives only differences, so each functional is made to match one measured line of each element, which no shift depends on: F 1s at 694.31 eV in HF gas (as given by Beach, 1985); Xe 3d5/2 at 676.7 eV in Xe gas (as given by Schippers et al., 2014); Hf 4f7/2 at 14.2 eV from the Fermi level in hafnium (as given by the X-Ray Data Booklet), with HSE06 made to match r²SCAN on HfCl4 gas instead; O 1s at 539.9 eV in H2O gas (as given by Ozaki et al., 2016). ", "known_errors": "Our lab check was on OH, water and small molecules on oxides, half of them on TiO₂. r²SCAN missed 14 measured shifts between two lines of one element in one sample by 0.30 eV on average, or 11% of their mean size (HSE06 by 0.31 eV and PBEsol by 0.29 eV), and by 1.1 at most, and had the right sign in 14 of the 14 of 0.2 eV or more. It missed 4 distances between lines of unlike elements by 0.34 eV on average, or 0.16% (HSE06 by 0.26 eV and PBEsol by 0.53 eV), and by 0.5 at most. That met our own marks. It had no case like this one, with such a species on this sort of substrate, so these values' errors may be larger. A transition metal's own line in a compound is less sure: r²SCAN missed 6 measured shifts of Ti, Cr, Fe and Co between gases by 0.45 eV on average, or 18% (HSE06 by 0.30 eV). The scale of Hf is set in a metallic crystal, and carries over to other materials less well. On such scales r²SCAN's binding energies of gases were off from measurements by -0.1 to +0.1 eV for Sn, -1.2 to -0.3 eV for Ti, -1.1 to -0.3 eV for Cr, +0.3 to +0.4 eV for Fe and +0.2 to +0.9 eV for Co (at most 0.3%), and no other element was tested. A distance between such a line and another element's has that error too, and shifts between like compounds should be surer. On the molecules by which we chose the PAW files, r²SCAN's shifts differed on average from those of all-electron PySCF, whose whole core relaxes, by 0.03 eV for F (3%; 8 molecules; 0.01 eV in the final-state part alone), 0.04 eV for Xe (1%; 2 molecules; 0.05 eV in the final-state part alone), 0.04 eV for Hf (2%; 3 molecules; 0.25 eV in the final-state part alone) and 0.03 eV for O (2%; 8 molecules; 0.05 eV in the final-state part alone). In tests on a few insulators and semiconductors, a line moved by 0.03 eV on average and 0.16 at most with the holes twice as far apart, at the same coverage (21 holes, in PBEsol); by 0.03 eV on average and 0.10 at most with a thicker slab (9 holes, in PBEsol); by 0.01 eV on average and 0.08 at most with a finer k-mesh (15 holes, in PBEsol); by 0.03 eV on average and 0.13 at most with a cutoff of 600 eV and exact projectors (9 holes, in r²SCAN). Between our thin slabs of one compound, the distance of the substrate's own lines from each other varies by up to about 0.4 eV (0.7 in SrTiO₃). No shift of a surface species from a free molecule was checked against measurements, and such a one also has the error of the face's vacuum level. The lines are for this coverage, and include the field of the species in the other cells. In three PBEsol tests outside metals, a quarter of the coverage moved a line by 0.14 to 0.37 eV, or 14 to 27% of the species' change to the vacuum level. A line also depends on its structure: bonds 0.02 Å shorter moved one molecule's Hf 4f by 0.22 eV.", "substrate": {"about": "Its own lines are of a hole on one atom near the clean slab's middle, which is only 7 Å under its outermost atoms, moved by their initial-state shifts to the mean of that element's atoms there.", "binding_energy_eV": {"Hf 4f7/2": {"r²SCAN": 21.88, "HSE06": 21.89, "PBEsol": 21.55}, "O 1s": {"r²SCAN": 535.63, "HSE06": 535.63, "PBEsol": 535.78}}, "standard_deviation_of_those_atoms'_levels_in_r²SCAN_eV": {"Hf": 0.26, "O": 0.31}, "electronic_permittivity_in_the_slab's_middle_in_r²SCAN": 4.3, "change_of_the_vacuum_level_from_the_clean_face's_in_r²SCAN_eV": -0.62}, "lines": [{"line": "F 1s", "atom": "F1", "which_is": "F in XeF2, bonded to Xe, and to Hf of the surface", "atoms_like_it_with_itself": 1, "bond_lengths_ang": {"Xe": [2.1], "surface Hf": [2.19]}, "height_over_the_clean_face's_outermost_heavy_atom_ang": -0.5, "rerun": "So r²SCAN and HSE06 were run again from r²SCAN's own ground state, which stops sooner, with less of that transfer, and those are the values here. Where a transfer is real, the first value may be the better one. PBEsol's correction for the images takes the new dipole too. At first r²SCAN gave 691.44 eV.", "doubt": "Its energy was slow to settle, probably as electrons drifted into a level that the hole pulls down. So every functional's value may include some or all of that transfer, and a measured line may be split, or lie higher. ", "binding_energy_eV": {"r²SCAN": 691.72, "HSE06": 691.65, "PBEsol": 691.69}, "shifts": [{"from": "free XeF2's F bonded to Xe", "eV": {"r²SCAN": 0.37, "HSE06": 0.43, "PBEsol": 0.23}, "initial-state_part_in_r²SCAN_eV": 1.73, "final-state_part_in_r²SCAN_eV": -1.36}], "in_r²SCAN": {"bader_charge_without_and_with_the_hole_e": [-0.65, 0.0], "species'_gain_of_bader_electrons_with_the_hole": 0.22, "correction_for_the_hole's_images_already_included_eV": 2.85}}, {"line": "Xe 3d5/2", "atom": "Xe2", "which_is": "Xe in XeF2, bonded to 2 F", "atoms_like_it_with_itself": 1, "bond_lengths_ang": {"F": [1.95, 2.1]}, "height_over_the_clean_face's_outermost_heavy_atom_ang": 0.9, "binding_energy_eV": {"r²SCAN": null, "HSE06": null, "PBEsol": null}}, {"line": "F 1s", "atom": "F3", "which_is": "F in XeF2, bonded to Xe", "atoms_like_it_with_itself": 1, "bond_lengths_ang": {"Xe": [1.95]}, "height_over_the_clean_face's_outermost_heavy_atom_ang": 2.4, "rerun": "So r²SCAN and HSE06 were run again from r²SCAN's own ground state, which stops sooner, with less of that transfer, and those are the values here. Where a transfer is real, the first value may be the better one. PBEsol's correction for the images takes the new dipole too. At first r²SCAN gave 690.57 eV.", "doubt": "Its energy was slow to settle, probably as electrons drifted into a level that the hole pulls down. So every functional's value may include some or all of that transfer, and a measured line may be split, or lie higher. ", "binding_energy_eV": {"r²SCAN": 690.87, "HSE06": 691.09, "PBEsol": 690.75}, "shifts": [{"from": "free XeF2's F bonded to Xe", "eV": {"r²SCAN": -0.47, "HSE06": -0.13, "PBEsol": -0.72}, "initial-state_part_in_r²SCAN_eV": 1.77, "final-state_part_in_r²SCAN_eV": -2.24}], "in_r²SCAN": {"bader_charge_without_and_with_the_hole_e": [-0.55, 0.03], "species'_gain_of_bader_electrons_with_the_hole": 0.57, "correction_for_the_hole's_images_already_included_eV": 2.8}}, {"line": "Hf 4f7/2", "atom": "Hf4", "which_is": "surface Hf bonded to 3 O and 3 F, and to F of the species", "atoms_like_it_with_itself": 1, "bond_lengths_ang": {"O": [1.97, 2.0, 2.04], "F": [2.2, 2.24, 2.32], "species F": [2.19]}, "height_over_the_clean_face's_outermost_heavy_atom_ang": -2.7, "binding_energy_eV": {"r²SCAN": 22.72, "HSE06": 22.76, "PBEsol": 22.34}, "shifts": [{"from": "the substrate's own line", "eV": {"r²SCAN": 0.84, "HSE06": 0.87, "PBEsol": 0.79}, "initial-state_part_in_r²SCAN_eV": 0.64, "final-state_part_in_r²SCAN_eV": 0.2}], "in_r²SCAN": {"bader_charge_without_and_with_the_hole_e": [2.71, 2.89], "correction_for_the_hole's_images_already_included_eV": 2.48}}], "agreement_of_the_functionals": {"shifts_whose_sign_they_agree_on": 3, "shifts_whose_sign_they_disagree_on": 0, "their_mean_span": "0.29 eV, or 52% of the shifts' mean size"}, "clean_face's_top_atoms'_binding_energies_in_r²SCAN_eV": ["F bonded to 2 Hf, 1.6 Å deep: 691.22", "Hf bonded to 5 O and F, 3.2 Å deep: 22.53", "F bonded to Hf, 0.0 Å deep: 690.53", "Hf bonded to 6 O and F, 3.5 Å deep: 22.35", "Hf bonded to 5 F and O, 1.8 Å deep: 23.44", "Hf bonded to 3 O and 4 F, 2.7 Å deep: 22.87", "Hf bonded to 4 O and 2 F, 3.4 Å deep: 22.77"], "structure": {"about": "In Å, with z along the outward normal. The atoms with lines are numbered, and the rest of the species and the slab's nearest atoms follow.", "cell_ang": [[11.045, 0.0, 0.0], [-0.301, 10.819, 0.0], [0.0, 0.0, 25.0]], "atoms": ["F1 0.00 0.00 0.00", "Xe2 -1.51 -0.21 1.45", "F3 -2.83 -0.41 2.86", "Hf4 -0.27 0.15 -2.17", "O -1.14 1.26 -3.55", "O 1.52 0.38 -3.04", "O -0.46 -1.36 -3.52", "F 0.32 2.15 -1.47", "F -1.63 -1.48 -1.46", "F -2.09 1.23 -1.22", "F 1.80 -1.56 -1.32", "O -3.39 -0.29 -3.07", "Hf -3.01 1.83 -2.99", "Hf -2.39 -2.19 -3.34", "Hf 0.23 -1.18 -5.44", "Hf 2.92 -1.31 -2.93"]}, "run_times": ["the ground state of a slab in VASP, in PBEsol and then r²SCAN and then HSE06, with its answer to a field (100 atoms): 2,035 s on 16 vCPUs (Intel Xeon).", "a core hole of a slab in VASP, in PBEsol and then r²SCAN and then HSE06, 4 runs (100 atoms): 1,437 to 1,966 s each on 16 vCPUs (AMD EPYC, Intel Xeon).", "a core hole of a slab in VASP, in r²SCAN and then HSE06, 3 runs (100 atoms): 1,554 to 2,438 s each on 16 vCPUs (AMD EPYC, Intel Xeon)."]}